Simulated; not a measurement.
{"formula": "Mg3ZnO4", "space_group": "P4/mmm", "property": "self-trapping of a carrier as a small polaron", "of": {"carrier": "electron"}, "method": {"name": "r²SCAN supercell at one k-point, searched from several distortions in PBEsol, with the carrier's self-interaction avoided by taking its energy from an orbital of the distorted, neutral cell and its forces from a run with a twentieth of it", "program": "VASP 6.6.1, with our DFT code for the permittivities", "known_error": "In 34 cases in oxides and halides, of which only three were free holes, it agreed with measurement on whether a carrier traps itself."}, "notes": ["A starting distortion around a single atom was calculated for Zn, and for no other element.", "Only a few of the crystal's bonds and sites were distorted, so a trap elsewhere isn't ruled out.", "The remaining notes are on the crystal's structure and ground state.", "The gap in r²SCAN is typically 20 to 30% too narrow, by our tests."], "caution": "Some of these results are doubtful; see the notes after them.", "structure": {"cell": {"a": 2.987, "c": 8.439}, "sites": [["Mg", "1a", 0, 0, 0], ["Mg", "2h", 0.5, 0.5, 0.2505], ["Zn", "1b", 0, 0, 0.5], ["O", "1c", 0.5, 0.5, 0], ["O", "1d", 0.5, 0.5, 0.5], ["O", "2g", 0, 0, 0.2476]], "relaxed_in": "r²SCAN", "starting_structure": "a calculated one from the Alexandria database"}, "values": {"trapping_energy_eV": 0.0}, "ground_state": {"method": "r²SCAN", "program": "our DFT code", "energy_above_hull_meV_per_atom": 24, "magnetic_order": "none"}, "notes_on_the_results": {"notes": ["The supercell has 96 atoms, and its images lie 10.3 Å apart. In that cell, at one mean-value k-point, away from Γ, VASP relaxed two starting distortions with PBEsol, in which none bound the electron, and then the likeliest of them with r²SCAN. In r²SCAN, at that k-point, the undistorted cell's lowest empty orbital is 48% on O, 40% on Zn and 12% on Mg, counting only what lies within spheres about the atoms, which would miss much of it if it is s-like.", "No self-trapped electron was found. From the likeliest starting structure it spread too far to count as localised in both functionals, even when the forces that it exerts on the atoms were artificially increased. So the trapping energy is given as 0. A large polaron, wider than the cell, isn't ruled out.", "Another form of this crystal is 2 meV per atom lower, so this one may be unstable to a distortion that this supercell can't hold."]}, "run_times": {"this_property": ["Our DFT code, r²SCAN single point (8 atoms, 128 k-points): 5 s on 4 vCPUs (AMD EPYC).", "Our DFT code, r²SCAN DFPT Γ-point phonons, permittivity and Born charges with their ground state (8 atoms, 128 k-points, further k-points of its own for the field's response): 21 s on 4 vCPUs (AMD EPYC).", "pydefect, finite-size charge corrections: 3 s on 4 vCPUs (AMD EPYC)."]}}